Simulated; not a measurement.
{"formula": "K2NpCl7", "space_group": "C2/c", "property": "orbital make-up of the electronic states", "method": {"name": "r²SCAN+U (U = 1 eV on Np), with Löwdin's projections of the states", "program": "dft", "known_error": "We haven't tested it with a U on an f shell, and without a U another choice of orbitals often changes a share by 10 to 60% of itself, and typically moves a centre by 0.1 eV, or by 0.3 for an early metal's d and 0.7 for a metal's p."}, "notes": ["The DFT code projects the states on free atoms' orbitals, made orthogonal by Löwdin's method, and our own script averages over energy, so counts and shares are approximate.", "A shell's centre is the mean energy of the middle 80% of its filled states, over all its element's atoms, and its marks are the means around their 10% and 90% points. Its count includes its share of the bonds, so a formally empty shell has one too.", "Energies are from the valence-band top, and states are counted down to −12 eV, or −17 for K 3p, Np 6d and Cl 3p. A shell may have gaps between its marks, so its centre is a mean and needn't be a level. Weight in a distant band can pull a mark far out, and the centre too.", "The U lowers the filled states of the shell that it acts on and raises the empty ones, so these figures depend on its size.", "In reality the 5f states of Np are much changed by spin–orbit coupling and by correlation, which are left out, so their figures are only a rough guide.", "The shares of the highest filled and the lowest empty state are means over any states that are degenerate with them. Those within 0.3 eV can differ, since a flatter band nearby can outweigh that state.", "The rest of the states lies in shells that aren't named, such as most elements' outer s, or in no orbital, as between the atoms. Most metals' empty p shells aren't projected on, so their neighbours' counts and shares take in part of that weight.", "The d shell of Np is wide enough to take in part of the neighbours' states, so its weight in the filled states can be too high.", "The remaining notes are on the crystal's structure and ground state.", "The ground state's moments on neptunium are the spins alone, without the orbital moments that spin–orbit coupling brings. The real moments on neptunium, and their order, may be quite different, or they may vanish.", "r²SCAN+U can choose the wrong magnetic order, or give one to a crystal that really has none."], "caution": "The crystal's structure or ground state is in some doubt; see the notes after the results.", "structure": {"cell": {"a": 16.767, "b": 8.417, "c": 11.563, "beta": 128.64}, "sites": [["K", "8f", 0.1985, 0.0623, 0.3007], ["Np", "4e", 0, 0.623, 0.25], ["Cl", "4e", 0, 0.9352, 0.25], ["Cl", "8f", 0.0825, 0.3462, 1.0209], ["Cl", "8f", 0.1217, 0.3655, 0.3672], ["Cl", "8f", 0.1663, 0.3039, 0.7815]], "relaxed_in": "r²SCAN+U (U = 1 eV on Np)", "starting_structure": "a calculated one from the Alexandria database"}, "values": {"filled_shells": {"K 3p": {"electrons_per_atom": 6.0, "centre_eV": -11.71, "lower_mark_eV": -11.8, "upper_mark_eV": -11.6}, "Np 6d": {"electrons_per_atom": 2.4, "centre_eV": null, "lower_mark_eV": null, "upper_mark_eV": -2.2}, "Np 5f": {"electrons_per_atom": 3.6, "centre_eV": -1.66, "lower_mark_eV": -2.4, "upper_mark_eV": -0.6}, "Cl 3p": {"electrons_per_atom": 5.4, "centre_eV": -1.57, "lower_mark_eV": -2.9, "upper_mark_eV": -0.4}}, "shares_within_0.3_eV_of_the_valence_band_top_percent": {"Cl 3p": 99, "Np 5f": 1, "the rest": 1}, "shares_within_0.3_eV_of_the_conduction_band_bottom_percent": {"Np 5f": 70, "Cl 3p": 28, "the rest": 2}, "shares_of_the_highest_filled_state_percent": {"Cl 3p": 98, "Np 5f": 1, "the rest": 1}, "shares_of_the_lowest_empty_state_percent": {"Np 5f": 72, "Cl 3p": 27, "the rest": 2}, "other_spins_edge_below_the_valence_band_top_eV": 0.05, "other_spins_edge_above_the_conduction_band_bottom_eV": 1.34, "top_and_bottom_have_opposite_spins": false}, "ground_state": {"method": "r²SCAN+U", "program": "dft", "energy_above_hull_meV_per_atom": 119, "magnetic_order": "ferromagnetic", "kind_of_order_is_decided_in_this_method": false}, "notes_on_the_results": {"notes": ["Part of Np 6d lies far down, among the s bands, which pull its lower mark down to −14.0 eV, and can pull its centre too, which comes out at −4.95 eV, so neither is given as a value.", "The highest energy at which K 3p holds most of the states is −11.61 eV, and the next band begins 8.20 eV above that.", "The remaining notes are on the crystal's structure and ground state.", "Started from a learned potential's guess instead, DFT relaxes the crystal into another form, with space group C2/c and 30.46 Å³ per atom, which is 26 meV per atom lower, and which the energy above the hull doesn't count.", "The magnetic order is undecided, since the lowest states are too close to rank with confidence.", "The electrons with a U may settle in several states, and this is the lowest that a search found in this cell."]}, "run_times": {"this_property": ["r²SCAN+U single point with density of states (20 atoms, 4×4×4 k-mesh, 8×8×8 k-mesh for the density of states, spin-polarised): 5.5 min on 16 vCPUs (Intel Xeon)."]}}